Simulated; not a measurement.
{"formula": "HoIr2", "space_group": "Fd-3m", "property": "surface energy and work function", "of": {"face": "(3 1 1)", "termination": "half a plane of Ir, with Ho at 0.85 Å beneath it as cut"}, "method": {"name": "r²SCAN on a slab", "program": "our DFT code", "known_error": "In our r²SCAN tests, work functions were 0.2 eV too low on average and up to 0.7 (37 faces of 16 crystals), and five elements' mean surface energies within 21% of measurement; compounds' are untested."}, "notes": ["The surface stress is rough: in our test on one face of a metal, it went from 0.8 to 1.9 N/m with the mesh and the thickness.", "The cut leaves half of one plane on each side, and a face that ends in a whole plane can have very different values.", "The cut breaks 32.1 Ho–Ir (3.11 Å), 15.0 Ir–Ir (2.65 Å) and 6.4 Ho–Ho (3.25 Å) bonds per nm², for the two new faces together.", "The slab is bare and stoichiometric. A learned potential (PET-OMat) chose its cut and starting positions, from which r²SCAN relaxed it. A reconstruction may have been missed, and no other thickness was tried.", "The values leave out spin–orbit coupling.", "The remaining notes are on the crystal's structure and ground state.", "Ho is calculated as trivalent, with its 4f electrons held in the core, so their moment and levels are left out. Its PAW file is pslibrary's, regenerated with an added f projector that was set by agreement with VASP.", "The ground state's values with spin–orbit coupling are our DFT code's without it, plus the changes that VASP finds in r²SCAN, since our DFT code can't add it with our PAW files that hold 4f electrons in the core."], "values": {"surface_energy_J_per_m2": 2.16, "work_function_eV": 4.05, "tensile_surface_stress_averaged_over_directions_N_per_m": 2.8, "outer_atoms_move_out_from_slab_middle_A": {"Ir": -0.34}}, "structure": {"origin_choice": 2, "cell": {"a": 7.507}, "sites": [["Ho", "8a", 0.125, 0.125, 0.125], ["Ir", "16d", 0.5, 0.5, 0.5]], "relaxed_in": "r²SCAN", "starting_structure": "a measured one from the Crystallography Open Database", "slab": {"atoms": 60, "thickness_A": 11.3, "surface_cell": {"a": 5.31, "b": 17.61, "gamma": 90.0}}}, "ground_state": {"method": "r²SCAN", "program": "our DFT code", "energy_above_hull_meV_per_atom": 0, "magnetic_order_without_4f_moments": "none"}, "notes_on_the_results": {"notes": ["Another cut of this face gives 2.18 J/m², as the mean of its two sides.", "The remaining notes are on the crystal's structure and ground state.", "Spin–orbit coupling takes the ground state's density of states at the Fermi level from 0.52 to 0.64 per eV per atom."]}, "run_times": {"this_property": ["The learned potential PET-OMat, first guess at the structure, which DFT may not use (6 atoms): 10 s on 4 vCPUs (Intel Xeon).", "The learned potential PET-OMat, screening and relaxations of candidate slabs, 3 runs (at most 112 atoms): from 31 s (1 face) to 99 s (7 faces) on 16 vCPUs (AMD EPYC), summing to 3.0 min.", "Our DFT code, r²SCAN relaxation in a fixed cell, 8 runs (cell with vacuum): from 27 s (48 atoms, 25 k-points, 6 steps) to 3.7 min (48 atoms, 28 k-points, 5 steps) on 16 vCPUs, summing to 13 min.", "Our DFT code, r²SCAN single point, 12 runs: from 42 s (24 atoms, 121 k-points, cell with vacuum) to 4.1 min (48 atoms, 66 k-points, cell with vacuum) on 16 vCPUs, summing to 24 min.", "Our DFT code, r²SCAN single point, 3 runs (6 atoms): from 58 s (1,815 k-points) to 1.8 min (1,914 k-points) on 4 vCPUs (Intel Xeon), summing to 3.9 min.", "Together these used 11 vCPU-hours.", "These runs were for 8 cuts of its faces together."]}}